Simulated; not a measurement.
{"formula": "Pt5AlSi", "space_group": "P4/mmm", "property": "orbital make-up of the electronic states", "method": {"name": "r²SCAN, with Löwdin's projections of the states", "program": "our DFT code", "known_error": "In our tests on 61 crystals, our DFT code and VASP agreed within 0.05 eV on a centre and 1 point on a share nine times in ten, but another choice of orbitals often changes a share by 10 to 60% of itself, and typically moves a centre by 0.1 eV, or by 0.3 for an early metal's d and 0.7 for a metal's p."}, "notes": ["Our DFT code projects the states on free atoms' orbitals, made orthogonal by Löwdin's method, and our own script averages over energy, so counts and shares are approximate.", "A shell's centre is the mean energy of the middle 80% of its filled states, over all its element's atoms, and its marks are the means around their 10% and 90% points. Its count includes its share of the bonds, so a formally empty shell has one too.", "Energies are from the Fermi level, and states are counted down to −12 eV, or −17 for Al 3p and Si 3p. A shell may have gaps between its marks, so its centre is a mean and needn't be a level. Weight in a distant band can pull a mark far out, and the centre too.", "Densities of states are of both spins, and are converged to about 5%, except beside narrow peaks and in dips. Those at the Fermi level are averaged over about 0.1 eV, so beside a steep edge they take in its tail.", "The rest of the states lies in shells that aren't named, such as most elements' outer s, or in no orbital, as between the atoms. Most metals' empty p shells aren't projected on, so their neighbours' counts and shares take in part of that weight.", "These states are calculated without spin–orbit coupling, which would split Pt 5d."], "structure": {"cell": {"a": 3.905, "c": 6.915}, "sites": [["Pt", "1a", 0, 0, 0], ["Pt", "4i", 0, 0.5, 0.2862], ["Al", "1c", 0.5, 0.5, 0], ["Si", "1b", 0, 0, 0.5]], "relaxed_in": "r²SCAN", "starting_structure": "a calculated one from the Alexandria database"}, "values": {"filled_shells": {"Pt 5d": {"electrons_per_atom": 9.0, "centre_eV": -3.44, "lower_mark_eV": -6.1, "upper_mark_eV": -1.1}, "Al 3p": {"electrons_per_atom": 2.1, "centre_eV": -4.73, "lower_mark_eV": -7.7, "upper_mark_eV": -1.4}, "Si 3p": {"electrons_per_atom": 2.9, "centre_eV": -4.84, "lower_mark_eV": -7.5, "upper_mark_eV": -0.9}}, "states_at_the_fermi_level_per_eV_per_atom": 0.43, "mean_states_per_eV_per_atom_in_ranges_from_the_fermi_level": {"−1.5 to 0 eV": 0.83, "−0.3 to 0 eV": 0.54, "0 to 0.3 eV": 0.29, "0 to 1.5 eV": 0.2}, "shares_at_the_fermi_level_percent": {"Pt 5d": 75, "Si 3p": 7, "Al 3p": 4, "the rest": 14}, "states_at_the_fermi_level_per_eV_per_atom_of_its_element": {"Pt 5d": 0.45, "Al 3p": 0.11, "Si 3p": 0.22}}, "ground_state": {"method": "r²SCAN", "program": "our DFT code", "energy_above_hull_meV_per_atom": 11, "magnetic_order": "none"}, "notes_on_the_results": {"notes": ["Within 1.5 eV of the Fermi level the density of states, per eV and atom and averaged over about 0.1 eV, is highest (1.40) at the lower end of that range. Within 1.5 eV of the Fermi level it is lowest (0.090) at +0.75 eV."]}, "run_times": {"this_property": ["Our DFT code, r²SCAN single point with density of states (7 atoms, 405 k-points, 2,890-point k-mesh for the density of states): 31 s on 4 vCPUs (AMD EPYC)."]}}